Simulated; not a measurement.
{"material": "amorphous Si₆₉Y₂₃B₈ oxide", "family": "silicate glasses and oxynitrides", "design": {"base": "Si", "second": "B", "second_percent": 8, "third": "Y", "third_percent": 23, "fourth": null, "fourth_percent": 0, "nitrogen": 0}, "nominal_atomic_percent": {"B": 2.81, "O": 64.85, "Si": 24.25, "Y": 8.08}, "method": "One cell of this glass, which learned potentials quenched from the melt and DFT then relaxed. One cell's values scatter about the glass's. Springs kept the hot anions from pairing. So fast a quench leaves more disorder than a real glass has, and the composition may really crystallise or unmix. VASP then calculated the cells in r²SCAN+rVV10 at one k-point, without spin. A cell counts as relaxed if no force is over 0.15 eV/Å. A learned potential proposes how the ions follow a strain or a field, and directions in which it slides are pinned. That can leave one cell's modulus a fifth too high. The moduli are Voigt's averages, an upper bound. Neighbours are counted within 1.32 times the cation's usual distance to its three nearest anions, and their means are over the cations. The mean bond length averages each kind of bond's median. The formation energy is from the elements' crystals and molecules, whose runs had their own cutoff and k-meshes, with no correction. The electrons' responses are plain r²SCAN's. The spectrum is of independent electrons on a finer mesh, with the empty bands raised by HSE06's shift. Tauc's line is fitted where α is 30,000 to 200,000 per cm, and no gap is given where it ends well below the cells' lowest transitions. The index is at 633 nm, from ε∞ in a finite field, with that spectrum's dispersion.", "check_against_measurements": {"summary": "Against measurements on dense films and bulk glasses of oxides and oxynitrides, this method's mean error, and its root-mean-square error in a change, were: density 1% low and 5% (45 cases); Young's modulus 18% low and 21% (29 cases); index 1% high and 3% (34 cases); dielectric constant κ 3% low and 37% (76 cases); Tauc gap 13% low and 23% (31 cases, and 1 with no value). Over amorphous materials of all sorts, they were 1% high and 2% for 50 bond lengths, and 1% high and 13% for 53 coordination numbers. No formation energy or thermal conductivity was compared.", "properties": {"density": {"bar": "met", "least_change_taken_as_resolved": "12%"}, "Young's modulus": {"bar": "missed, with an error in a change of 21% (23% among films), against a bar of 11% and 64% for predicting no change", "least_change_taken_as_resolved": "26%"}, "refractive index": {"bar": "missed, with an error in a change of 4.1% among films, against a bar of 3.5% and 19% for predicting no change", "least_change_taken_as_resolved": "7%"}, "dielectric constant κ": {"bar": "missed, with an error in a change of 37% (45% among films), against a bar of 15% and 90% for predicting no change", "least_change_taken_as_resolved": "57%"}, "Tauc gap": {"bar": "missed, with an error in a change of 23%, against a bar of 9% and 39% for predicting no change", "least_change_taken_as_resolved": "26%"}, "mean bond length": {"bar": "missed, with an error in a change of 2.7% among films, against a bar of 2% and 22% for predicting no change", "least_change_taken_as_resolved": "4%"}, "mean coordination number": {"bar": "missed, with an error in a change of 13% (15% among films), against a bar of 10% and 69% for predicting no change", "least_change_taken_as_resolved": "17%"}}}, "caution": "Some of these results are doubtful; see the notes after them.", "atoms_in_the_cell": {"B": 4, "O": 66, "Si": 24, "Y": 8}, "density_g_per_cm3": 2.938, "youngs_modulus_gpa": 57.095, "mean_coordination": 4.222, "mean_bond_length_angstrom": 1.797, "formation_energy_ev_per_atom": -3.095, "static_dielectric_constant": 7.288, "refractive_index": 1.6, "tauc_gap_ev": 6.787, "bulk_modulus_gpa": 39.303, "shear_modulus_gpa": 22.695, "electronic_dielectric_constant": 2.523, "hse06_gap_between_levels_at_gamma_ev": 5.357, "failures": [], "structure_from_the_learned_potential": {"cubic_cell_side_angstrom": 11.215, "positions_angstrom": {"B": [[1.562, 3.166, 1.581], [7.577, 3.513, 1.15], [4.778, 3.229, 0.322], [4.955, 3.154, 4.23]], "O": [[2.553, 1.773, 5.468], [9.055, 0.81, 9.773], [4.292, 0.086, 6.406], [3.743, 7.104, 5.23], [10.354, 9.72, 10.181], [5.859, 3.955, 4.83], [8.177, 2.533, 4.897], [4.319, 7.671, 8.716], [7.704, 9.846, 10.304], [8.775, 6.844, 3.01], [4.539, 4.462, 0.511], [7.137, 7.897, 4.625], [3.995, 3.701, 3.402], [1.975, 8.297, 3.868], [10.654, 8.838, 3.413], [9.586, 1.167, 3.399], [0.651, 0.275, 7.372], [4.874, 2.91, 7.924], [2.024, 2.935, 0.255], [5.402, 8.715, 10.892], [1.344, 6.791, 9.468], [1.248, 10.257, 2.222], [8.502, 8.249, 6.765], [0.769, 10.586, 4.802], [9.353, 3.428, 9.306], [4.527, 8.672, 3.046], [11.045, 6.441, 2.33], [9.672, 0.282, 5.817], [10.889, 9.229, 6.706], [0.242, 4.702, 8.108], [6.936, 7.469, 9.203], [10.335, 7.033, 5.147], [4.991, 1.825, 4.477], [5.438, 5.346, 8.677], [7.689, 4.828, 0.781], [2.601, 0.975, 9.551], [0.577, 0.666, 10.984], [3.653, 6.966, 0.005], [6.992, 2.434, 9.332], [1.98, 4.45, 1.969], [9.056, 11.046, 0.99], [10.78, 2.59, 5.554], [6.089, 7.15, 6.804], [6.26, 6.045, 3.037], [3.624, 10.945, 3.904], [7.986, 5.288, 4.975], [3.659, 4.891, 6.749], [7.275, 3.673, 7.022], [10.476, 7.006, 7.817], [2.916, 9.417, 10.106], [7.615, 7.501, 0.449], [6.88, 3.018, 2.165], [2.135, 5.11, 4.66], [3.485, 6.326, 2.768], [1.633, 6.559, 6.814], [4.223, 10.711, 1.312], [6.209, 10.766, 3.016], [4.993, 2.029, 0.079], [0.818, 2.37, 2.264], [0.61, 2.646, 9.307], [6.422, 9.779, 6.392], [6.614, 1.095, 7.084], [8.311, 2.524, 0.4], [3.005, 4.297, 9.211], [11.005, 4.86, 10.786], [5.383, 10.631, 8.718]], "Si": [[9.106, 10.617, 10.636], [9.604, 1.696, 4.942], [6.988, 8.439, 10.505], [6.448, 2.517, 7.81], [2.807, 5.961, 5.9], [5.696, 6.904, 8.326], [3.795, 0.852, 5.063], [7.464, 6.466, 3.954], [10.317, 7.251, 3.514], [10.03, 7.859, 6.53], [4.218, 4.369, 8.192], [8.44, 2.277, 10.0], [1.523, 1.81, 10.383], [7.013, 8.324, 6.16], [4.672, 10.336, 2.787], [5.663, 10.971, 7.197], [3.464, 7.687, 3.725], [2.906, 4.866, 3.251], [7.361, 3.849, 5.41], [0.942, 9.509, 3.573], [3.942, 8.189, 10.214], [11.078, 10.741, 6.15], [10.852, 3.972, 9.448], [0.687, 6.309, 8.108]], "Y": [[1.185, 2.431, 6.866], [5.681, 6.312, 1.117], [9.431, 6.144, 0.838], [11.045, 0.509, 1.852], [2.222, 5.362, 10.903], [7.606, 0.968, 2.393], [1.019, 10.303, 9.362], [4.393, 0.004, 10.501]]}}, "structure_relaxed_by_dft": {"cubic_cell_side_angstrom": 11.198, "positions_angstrom": {"B": [[1.533, 3.15, 1.585], [7.569, 3.516, 1.168], [4.771, 3.224, 0.357], [4.954, 3.147, 4.21]], "O": [[2.569, 1.77, 5.435], [9.048, 0.821, 9.747], [4.305, 0.081, 6.373], [3.759, 7.079, 5.214], [10.33, 9.699, 10.155], [5.849, 3.939, 4.839], [8.186, 2.563, 4.915], [4.315, 7.652, 8.691], [7.69, 9.841, 10.269], [8.764, 6.822, 3.014], [4.543, 4.463, 0.537], [7.13, 7.912, 4.604], [3.986, 3.702, 3.398], [1.971, 8.275, 3.885], [10.63, 8.826, 3.404], [9.56, 1.159, 3.402], [0.662, 0.29, 7.35], [4.856, 2.89, 7.911], [2.001, 2.923, 0.258], [5.391, 8.703, 10.861], [1.363, 6.785, 9.469], [1.264, 10.22, 2.202], [8.495, 8.23, 6.758], [0.761, 10.572, 4.783], [9.326, 3.439, 9.274], [4.517, 8.633, 3.005], [11.034, 6.425, 2.329], [9.65, 0.283, 5.818], [10.885, 9.219, 6.71], [0.258, 4.703, 8.093], [6.927, 7.447, 9.194], [10.336, 7.021, 5.151], [4.995, 1.808, 4.426], [5.427, 5.323, 8.66], [7.685, 4.831, 0.804], [2.586, 0.983, 9.521], [0.562, 0.66, 10.972], [3.651, 6.955, 0.002], [6.968, 2.429, 9.334], [1.958, 4.434, 1.971], [9.032, 11.031, 0.985], [10.791, 2.576, 5.545], [6.088, 7.132, 6.786], [6.226, 6.038, 3.05], [3.623, 10.898, 3.888], [7.963, 5.309, 4.99], [3.628, 4.862, 6.745], [7.256, 3.694, 7.036], [10.469, 7.001, 7.829], [2.906, 9.408, 10.072], [7.606, 7.511, 0.462], [6.865, 3.003, 2.175], [2.118, 5.107, 4.656], [3.461, 6.31, 2.749], [1.648, 6.578, 6.811], [4.211, 10.685, 1.289], [6.201, 10.713, 3.005], [4.975, 2.025, 0.098], [0.781, 2.361, 2.271], [0.59, 2.639, 9.288], [6.424, 9.769, 6.382], [6.619, 1.11, 7.057], [8.305, 2.53, 0.404], [2.996, 4.272, 9.219], [10.987, 4.853, 10.772], [5.395, 10.634, 8.702]], "Si": [[9.09, 10.611, 10.608], [9.594, 1.699, 4.943], [6.979, 8.433, 10.483], [6.437, 2.52, 7.806], [2.805, 5.952, 5.891], [5.693, 6.88, 8.308], [3.806, 0.839, 5.029], [7.443, 6.47, 3.949], [10.306, 7.235, 3.518], [10.025, 7.846, 6.535], [4.2, 4.349, 8.187], [8.427, 2.287, 9.987], [1.502, 1.806, 10.36], [7.009, 8.314, 6.147], [4.665, 10.295, 2.76], [5.673, 10.966, 7.178], [3.458, 7.664, 3.713], [2.885, 4.853, 3.245], [7.351, 3.866, 5.423], [0.946, 9.486, 3.56], [3.928, 8.177, 10.186], [11.063, 10.729, 6.139], [10.83, 3.974, 9.425], [0.704, 6.31, 8.104]], "Y": [[1.219, 2.437, 6.848], [5.661, 6.339, 1.126], [9.424, 6.148, 0.838], [11.024, 0.487, 1.862], [2.221, 5.349, 10.91], [7.587, 0.944, 2.401], [1.002, 10.274, 9.327], [4.372, 0.019, 10.467]]}}, "notes_on_the_results": {"known_limit": "Over the 6 cells of amorphous Si₆₉Y₂₃B₈ oxide, 4 of the 16 B atoms have only two neighbours. The learned potential's fast quench often leaves such atoms, so boron's coordination here, and the properties that depend on it, needn't be a real glass's."}, "run_times": ["melt and quench on the learned potential PET-MAD-S 1.6 (with VASP's single points, to correct its pressure), 6 runs (97 to 102 atoms): 6,113 to 8,130 s each on 4 vCPUs (AMD EPYC).", "r²SCAN+rVV10 relaxation in VASP, 6 runs (97 to 102 atoms): 260 to 1,293 s each on 16 vCPUs (AMD EPYC, Intel Xeon).", "r²SCAN response to a field in VASP, 4 runs (97 to 102 atoms): 1,037 to 1,711 s each on 16 vCPUs (AMD EPYC, Intel Xeon).", "r²SCAN+rVV10 force constants in VASP, 4 runs (97 to 102 atoms): 402 to 769 s each on 16 vCPUs (AMD EPYC, Intel Xeon).", "r²SCAN+rVV10 elastic constants in VASP, 6 runs (97 to 102 atoms): 859 to 1,279 s each on 16 vCPUs (AMD EPYC, Intel Xeon).", "HSE06 levels in VASP, 4 runs (97 to 102 atoms): 126 to 238 s each on 16 vCPUs (AMD EPYC, Intel Xeon).", "r²SCAN optical spectrum in VASP, 4 runs (97 to 102 atoms): 423 to 617 s each on 16 vCPUs (AMD EPYC, Intel Xeon).", "r²SCAN response to a field in VASP (again, by damped steps, as the Born charges had missed their sum rule) (97 atoms): 1,401 s on 16 vCPUs (Intel Xeon)."]}